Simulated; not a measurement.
{"step": "Ti(CH3)(NH)Cl3* + H* → Ti(NH)Cl3* + CH4*", "face": "TiN(100)", "about": "Part of a network of reactions for the thermal atomic layer deposition of TiN on itself. The slab was cut from the crystal at rev-vdW-DF2's lattice (a = 4.230 Å), and is 6.4 Å thick, with its lowest 50% of atoms held and N and Ti outermost. In rev-vdW-DF2 it had the lowest surface energy of 6 endings with the film's own formula, of 6 low-index faces that aren't polar, each in its smallest cell. In rev-vdW-DF2's tests of this slab with Cl, CO and an adatom, a finer k-mesh than the energies' moved an energy of adsorption by up to 0.03 eV (1.4%), a wider cell (where the site was the same) by 0.010 eV (0.5%), and more held layers by 0.12 eV (6.2%), where the percentages are of those energies' mean size. Its low work function can bring the program's warning of density in the vacuum, but 7.5 Å more vacuum moved the energies of NH₃, NH₂ and Br by under 0.001 eV (0.1% of their binding). Vibrations are taken on a rigid slab, so by the reduced mass the stretch of a bond to one of its N, other than H's, can be a quarter or more too low.", "method": "Plane-wave PAW DFT in our DFT code. rev-vdW-DF2 made the structures and vibrations, from starts that learned potentials proposed, and r²SCAN+rVV10, optB88-vdW and RPBE are single points on those structures. optB88-vdW is close kin to rev-vdW-DF2, so their agreement shows little, and RPBE has no dispersion, so it binds large fragments too weakly. A star marks what is adsorbed. Each fragment is alone in its cell on a clean face, where a film that grows is crowded and rough. Energies are electronic, with no zero-point energy unless they say so. The slab is Ti48N48, with its lowest 48 atoms held, in a cell of 1.07 nm² by 25 Å, with a dipole correction. Its k-mesh is 2×2 shifted for structures and 3×3 for energies, which are extrapolated from a Gaussian smearing of 0.2 eV. Each energy had a search for lower electronic states. rev-vdW-DF2's also tested for a magnet, and the other methods have spin only where it found one. Wavenumbers are with the slab held still, so by the reduced mass the stretch of a bond to one of its atoms is too low, by up to about half where that atom is much the lighter. Reactants and products are each at their lowest found, and apart, from runs that aren't among those timed here. Atoms count as bonded within 1.22 times the sum of their covalent radii plus 0.1 Å, and hollows of different stacking aren't told apart.", "search": "The learned potential PET-MAD began 18 scans and 40 guesses with the bonds half made, and refined the lowest, which it also tried at 24 other places. Another learned potential climbed from 32 copies of the lowest tops. DFT tried 1 of the lowest paths, and a lower one may exist. Moves between sites and conformers are taken to be faster than the step. One calculator jumped between all these structures, which is the likely cause of any warning on its trajectory's energy.", "known_errors": ["Against 15 barriers of small molecules on Ru, Rh, Ir and NiAl, derived from measurements (three are those of functionals that match molecular beams, one of them RPBE), the mean absolute error was 0.41 eV (46% of the mean size) in rev-vdW-DF2, 0.50 (55%) in r²SCAN+rVV10, 0.35 (39%) in optB88-vdW and 0.16 (18%) in RPBE. On average rev-vdW-DF2 put the 7 from the gas 0.56 eV (77%) too low, the 5 splittings on the surface 0.29 eV (31%) too low and the 3 recombinations 0.28 eV (22%) too high. In rev-vdW-DF2, 29 differences between them of over 0.2 eV (0.87 on average) were 58% off, and 86% had the right sign. So rev-vdW-DF2 missed our pass mark (0.2 eV and 25%, with differences under 50% off and 85% right in sign). RPBE met it. Trends between faces are barely tested. No measured case had a halogen, a precursor or a large ligand, or was on Mo or a silicide.", "In all 26 whole reactions that were checked against tabulated enthalpies (of metal halides, carbonyls and RuO₄), all four methods put the way from the gaseous precursor to the film too far uphill, by a mean 1.6 to 1.9 eV a molecule (47% to 57% of the mean size). Their spread doesn't show this error, and how it's shared among the steps is unknown.", "A random 162 steps were searched again on PET-MAD alone, about three times as hard and from another seed. In rev-vdW-DF2 its top was over 0.1 eV lower (about 14% of a typical barrier) in 24, and that much higher in 11. Only 10 of the lower ones were converged saddles that lead to the products, and those were at most 0.5 eV lower.", "As a test of the program alone, VASP made r²SCAN+rVV10 single points on the same structures for 1099 steps of smaller fragments without spin. Its barriers differed from our DFT code's by a mean 0.004 eV (0.6% of their mean size), and by at most 0.03."], "outcome": "The top is a saddle that was converged on DFT's forces, with a negative curvature along its mode. DFT relaxations from its two sides gave the structures before and after it. Those could stop at 0.05 eV/Å, so either may be a shelf and no true minimum.", "top_above_the_reactants_eV": {"rev-vdW-DF2": 0.91, "r²SCAN+rVV10": 1.18, "optB88-vdW": 1.11, "RPBE": 1.1, "range": "0.27 eV, 25% of their mean size (0.27 eV without RPBE)"}, "reaction_energy_eV": {"rev-vdW-DF2": -1.56, "r²SCAN+rVV10": -1.34, "optB88-vdW": -1.46, "RPBE": -1.57, "range": "0.23 eV, 16% of their mean size (0.22 eV without RPBE)", "signs": "agree"}, "rates": {"about": "By transition-state theory, at kT/h over the highest in free energy of the top and the two sides, with no tunnelling, diffusion or count of equivalent paths. Where two fragments meet, a constant is per site, and is to be multiplied by both coverages. The adsorbate's atoms vibrate harmonically on a rigid slab, with imaginary modes and those under 50 cm⁻¹ raised to that, which understates the entropy of what is loosely bound.", "°C": [200, 300, 400], "forward": {"rev-vdW-DF2_zero_point_change_to_the_top_eV": 0.05, "rev-vdW-DF2_prefactor_over_the_top_at_300_°C_per_s": "1.4e+12", "log10_rate_constant_per_s": {"rev-vdW-DF2": [2.0, 3.7, 5.0], "r²SCAN+rVV10": [-0.9, 1.3, 2.9], "optB88-vdW": [-0.1, 2.0, 3.5], "RPBE": [0.0, 2.1, 3.5], "range": [2.9, 2.4, 2.1], "range_without_RPBE": [2.9, 2.4, 2.1]}}, "backward": {"rev-vdW-DF2_zero_point_change_to_the_top_eV": -0.11, "rev-vdW-DF2_prefactor_over_the_top_at_300_°C_per_s": "8.4e+10", "log10_rate_constant_per_s": {"rev-vdW-DF2": [-14.1, -9.8, -6.8], "r²SCAN+rVV10": [-14.7, -10.3, -7.1], "optB88-vdW": [-15.2, -10.7, -7.5], "RPBE": [-16.2, -11.5, -8.2], "range": [2.1, 1.7, 1.4], "range_without_RPBE": [1.1, 0.9, 0.7]}}}, "in_rev-vdW-DF2": {"apart": {"Ti(CH3)(NH)Cl3*": "Ti to 1 N and 4 Ti; Cl to 1 Ti (×3); N to 1 Ti", "H*": "H to 1 Ti", "Ti(NH)Cl3*": "Ti to 1 N and 4 Ti; Cl to 1 Ti (×3); N to 1 Ti", "CH4*": "no bond to the slab"}, "along_the_path": {"before": {"eV_against_the_top_on_the_structures_mesh": -0.52, "parting_Ti1–C2_Å": 2.34, "forming_C2–H11_Å": 2.52, "bonded": "Ti to 1 N and 4 Ti; C to 1 Ti; Cl to 1 Ti (×2); N to 1 Ti; H to 1 N"}, "top": {"eV_against_the_top_on_the_structures_mesh": 0.0, "parting_Ti1–C2_Å": 2.55, "forming_C2–H11_Å": 1.52, "bonded": "Ti to 1 N and 4 Ti; C to 1 Ti; Cl to 1 Ti (×2); N to 1 Ti; H to 1 N and 1 Ti"}, "after": {"eV_against_the_top_on_the_structures_mesh": -2.49, "parting_Ti1–C2_Å": 5.33, "forming_C2–H11_Å": 1.1, "bonded": "Ti to 1 N and 4 Ti; Cl to 1 Ti (×3); N to 1 Ti"}}, "at_the_top": {"bonds_to_the_slab_Å": {"Ti1–N(s)": [2.15], "Ti1–Ti(s)": [2.92, 3.14, 3.24, 3.34], "C2–Ti(s)": [2.39], "Cl7–Ti(s)": [2.45], "Cl8–Ti(s)": [2.45], "N9–Ti(s)": [1.98], "H11–N(s)": [1.3], "H11–Ti(s)": [1.95]}, "own_bonds_Å": {"Ti1–C2": 2.55, "Ti1–H3": 2.1, "Ti1–Cl6": 2.32, "Ti1–Cl7": 2.57, "Ti1–Cl8": 2.4, "Ti1–N9": 1.84}, "bader_charge_e": -1.0, "bader_charges_e": {"Ti1": 1.88, "C2": -0.49, "Cl6": -0.59, "Cl7": -0.68, "Cl8": -0.63, "N9": -1.23}, "work_function_eV": {"clean": 3.17, "with_it": 5.04}, "d_band_centre_of_the_bonded_atoms_when_clean_eV": 0.79, "largest_move_of_a_slab_atom_Å": 0.25, "wavenumbers_cm-1": "1390i 75 82 89 110 141 145 152 174 202 215 232 238 251 286 293 360 393 479 498 610 639 672 697 1081 1266 1334 1422 1556 2818 2922 2988 3415", "structure_Å": "Ti1 0.00 0.00 2.28; C2 2.53 0.32 2.26; H3 1.88 0.37 3.15; H4 2.98 1.32 2.18; H5 3.34 -0.34 2.62; Cl6 0.08 -0.09 4.59; Cl7 -0.26 2.55 2.45; Cl8 -2.39 -0.21 2.41; N9 0.39 -1.79 2.05; H10 0.55 -2.51 2.76; H11 2.43 -0.72 1.15; Ti(s) -0.42 2.42 0.01; Ti(s) 2.12 0.78 -0.05; Ti(s) -2.13 -0.13 -0.03; Ti(s) 0.36 -1.88 0.07; N(s) 0.01 0.27 0.15; N(s) 2.53 -1.38 0.03"}}, "run_times": ["a search for a fragment's poses with the learned potential PET-MAD (106 atoms): 955 s on 16 vCPUs (AMD EPYC).", "a search for a step's saddles with the learned potential PET-MAD (107 atoms): 3,971 s on 16 vCPUs (Intel Xeon).", "rev-vdW-DF2 search for a saddle and its ends in our DFT code, with the learned potential PET-MAD choosing the steps (107 atoms): 4,004 s on 16 vCPUs (Intel Xeon).", "rev-vdW-DF2 relaxation of a slab in our DFT code (96 atoms): 72 s on 16 vCPUs (Intel Xeon).", "rev-vdW-DF2 single point on a slab in our DFT code, with a search for lower electronic states, 3 runs (96 to 107 atoms): 53 to 437 s each on 16 vCPUs (AMD EPYC, Intel Xeon).", "r²SCAN+rVV10 single point on a slab in our DFT code, with a search for lower electronic states, 2 runs (96 to 107 atoms): 141 to 173 s each on 16 vCPUs (AMD EPYC).", "optB88-vdW single point on a slab in our DFT code, with a search for lower electronic states, 2 runs (96 to 107 atoms): 53 to 119 s each on 16 vCPUs (AMD EPYC, Intel Xeon).", "RPBE single point on a slab in our DFT code, with a search for lower electronic states, 2 runs (96 to 107 atoms): 56 to 125 s each on 16 vCPUs (AMD EPYC, Intel Xeon).", "searches for saddles and their ends with a learned potential, and not DFT (107 atoms): 26 s on one shared H100.", "rev-vdW-DF2 force constants of an adsorbate by finite differences in our DFT code, 2 runs (107 atoms): 1,512 to 1,702 s each on 16 vCPUs (Intel Xeon)."]}